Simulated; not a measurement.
{"formula": "Mg4Rh2AgAu", "space_group": "R-3m", "property": "plasma frequency and Fermi velocity", "method": {"name": "r²SCAN", "program": "The DFT code and BoltzTraP2 26.3.1", "known_error": "In our tests on 28 metals, its plasma frequencies missed the measured ones by 13% in the median and were mostly too high, most of all in the magnets Fe and FeSn, at 1.7 and 2.6 times the measured."}, "notes": ["BoltzTraP2 interpolated the bands from 1248 irreducible k-points. The sums over the Fermi surface are at 300 K, without spin–orbit coupling. The plasma frequency is Drude's, unscreened. All electrons are taken to have one mean free path λ, which isn't calculated. Correlations that make electrons heavier are left out."], "structure": {"cell": {"a": 4.483, "c": 21.971}, "sites": [["Mg", "6c", 0, 0, 0.1254], ["Mg", "6c", 0, 0, 0.3754], ["Rh", "6c", 0, 0, 0.2501], ["Ag", "3a", 0, 0, 0], ["Au", "3b", 0, 0, 0.5]], "relaxed_in": "r²SCAN", "starting_structure": "a calculated one from the Alexandria database"}, "values": {"plasma_frequency_eV": 5.91, "rms_fermi_velocity_1e5_m_per_s": 7.21, "resistivity_times_mean_free_path_1e-16_ohm_m2": 10.9, "lowest_plasma_frequency_eV": 5.75, "highest_plasma_frequency_eV": 5.99, "resistivity_times_mean_free_path_along_best_axis_1e-16_ohm_m2": 10.7, "resistivity_times_mean_free_path_along_worst_axis_1e-16_ohm_m2": 11.3}, "ground_state": {"method": "r²SCAN", "program": "dft", "energy_above_hull_meV_per_atom": 28, "magnetic_order": "none"}, "notes_on_the_results": {"notes": ["The plasma frequency is 5.99 eV in the ab plane and 5.75 along c, with a root mean square of 5.91. On their own k-mesh, these sums have 0.41 states per eV and atom at the Fermi level.", "The resistivity times λ is 10.7 × 10⁻¹⁶ Ω m² in the ab plane and 11.3 along c, with a harmonic mean of 10.9."]}, "run_times": {"this_property": ["r²SCAN single point with band energies, 2 runs (8 atoms, 392 k-points): 15 s (bands at 88 k-points) and 19 s (bands at 169 k-points) on 4 vCPUs (AMD EPYC).", "r²SCAN single point with band energies, 5 runs (8 atoms, 392 k-points): from 10 s (bands at 512 k-points) to 18 s (bands at 1,248 k-points) on 16 vCPUs (AMD EPYC), summing to 67 s.", "BoltzTraP2, band interpolation and Boltzmann transport, 4 runs (8 atoms, 5 bands): from 14 s (512 irreducible k-points) to 22 s (1,248 irreducible k-points) on 4 vCPUs (AMD EPYC), summing to 68 s.", "Together these used 25 vCPU-minutes."]}}